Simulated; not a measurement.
{"formula": "Na5Fe3F14", "space_group": "P4/mnc", "property": "electric field gradients and quadrupole couplings", "method": {"name": "r²SCAN+U (U = 2.5 eV on Fe)", "program": "dft", "known_error": "In our tests on 74 crystals, none a known magnet or with a U, 83 quadrupole couplings lay typically 10% from the measured ones, but small ones can be far off, and in four salts with nearly degenerate d orbitals Fe's Mössbauer splittings were mostly 1.6 to 3 times too large."}, "notes": ["The gradients are for atoms at rest. Vzz is the tensor's principal value of largest size. A coupling is the size of eQVzz/h, for the isotope's tabulated quadrupole moment Q (Stone, IAEA, INDC(NDS)-0833, 2021). A site's number counts its element's sites in the structure's order.", "The gradients are those of the magnetic state, whose order, uneven filling of the orbitals or slight distortion can give a site a gradient or an asymmetry that the structure's symmetry forbids. Where it makes a site's atoms differ, the largest is given. An NQR line leaves out the hyperfine field of that order, which would split it.", "The remaining notes are on the crystal's structure and ground state.", "In our tests on five chlorides and bromides, the gap in r²SCAN with a U was up to 1.5 eV too narrow. We have tested no fluoride, whose gap may be several eV too narrow.", "r²SCAN+U can choose the wrong magnetic order, or give one to a crystal that really has none."], "caution": "The crystal's structure or ground state is in some doubt; see the notes after the results.", "structure": {"cell": {"a": 7.276, "c": 10.432}, "sites": [["Na", "2a", 0, 0, 0], ["Na", "8g", 0.2192, 0.7192, 0.25], ["Fe", "2b", 0, 0, 0.5], ["Fe", "4c", 0, 0.5, 0], ["F", "4e", 0, 0, 0.317], ["F", "8h", 0.2523, 0.593, 0], ["F", "16i", 0.0434, 0.3135, 0.1274]], "relaxed_in": "r²SCAN+U (U = 2.5 eV on Fe)", "starting_structure": "a calculated one from the Materials Project"}, "values": {"sites": {"Na1": {"Vzz_1e21_V_per_m2": 0.28, "asymmetry": 0.0, "Vzz_axis": "along c", "isotope": "23Na", "quadrupole_coupling_size_MHz": 0.692, "highest_NQR_line_MHz": 0.346}, "Na2": {"Vzz_1e21_V_per_m2": 1.6, "asymmetry": 0.04, "Vzz_axis": "at 83° to its shortest bond (to F)", "isotope": "23Na", "quadrupole_coupling_size_MHz": 4.02, "highest_NQR_line_MHz": 2.01}, "Fe1": {"Vzz_1e21_V_per_m2": -4.0, "asymmetry": 0.0}, "Fe2": {"Vzz_1e21_V_per_m2": 5.01, "asymmetry": 0.43}, "F1": {"Vzz_1e21_V_per_m2": 5.53, "asymmetry": 0.0}, "F2": {"Vzz_1e21_V_per_m2": 8.78, "asymmetry": 0.16}, "F3": {"Vzz_1e21_V_per_m2": 6.24, "asymmetry": 0.16}}}, "ground_state": {"method": "r²SCAN+U", "program": "dft", "energy_above_hull_meV_per_atom": 14, "magnetic_order": "ferrimagnetic", "kind_of_order_is_decided_in_this_method": false}, "notes_on_the_results": {"notes": ["The remaining notes are on the crystal's structure and ground state.", "The crystal's relaxation began in space group P4_22_12 with 44 atoms in the primitive cell, and ended within 0.03 Å of the higher symmetry of space group P4/mnc.", "Another structure of this formula, a measured one (COD 1507764) in space group P2_1/c, lies 5 meV per atom below the crystal.", "The magnetic order is undecided, since the lowest states are too close to rank with confidence."]}, "run_times": {"this_property": ["r²SCAN+U single point with electric field gradients (88 atoms, 32 k-points, spin-polarised): 4.5 min on 16 vCPUs (AMD EPYC)."]}}